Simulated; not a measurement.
{"formula": "Ba3Sc2F12", "space_group": "P4/mbm", "property": "electric field gradients and quadrupole couplings", "method": {"name": "r²SCAN", "program": "dft", "known_error": "In our tests on 74 crystals, 83 quadrupole couplings of various elements lay typically 10% from the measured ones, and within 25% four times in five, though small ones can be far off."}, "notes": ["The gradients are for atoms at rest. Vzz is the tensor's principal value of largest size. A coupling is the size of eQVzz/h, for the isotope's tabulated quadrupole moment Q (Stone, IAEA, INDC(NDS)-0833, 2021). A site's number counts its element's sites in the structure's order.", "The remaining notes are on the crystal's structure and ground state.", "The gap of a halide in r²SCAN is typically 25 to 35% too narrow, by our tests."], "values": {"sites": {"Ba1": {"Vzz_1e21_V_per_m2": 7.28, "asymmetry": 0.0, "isotope": "137Ba", "quadrupole_coupling_size_MHz": 41.6, "highest_NQR_line_MHz": 20.8}, "Ba2": {"Vzz_1e21_V_per_m2": -4.81, "asymmetry": 0.67, "isotope": "137Ba", "quadrupole_coupling_size_MHz": 27.5, "highest_NQR_line_MHz": 14.7}, "Sc": {"Vzz_1e21_V_per_m2": -2.03, "asymmetry": 0.41, "Vzz_axis": "along c", "isotope": "45Sc", "quadrupole_coupling_size_MHz": 10.8, "highest_NQR_line_MHz": 2.28}, "F1": {"Vzz_1e21_V_per_m2": 2.34, "asymmetry": 0.43}, "F2": {"Vzz_1e21_V_per_m2": 3.63, "asymmetry": 0.54}, "F3": {"Vzz_1e21_V_per_m2": 2.88, "asymmetry": 0.46}}}, "structure": {"cell": {"a": 9.49, "c": 5.575}, "sites": [["Ba", "2a", 0, 0, 0], ["Ba", "4h", 0.1792, 0.6792, 0.5], ["Sc", "4g", 0.3681, 0.8681, 0], ["F", "4f", 0, 0.5, 0.2177], ["F", "4g", 0.2124, 0.7124, 0], ["F", "16l", 0.0567, 0.2298, 0.2527]], "relaxed_in": "r²SCAN", "starting_structure": "a calculated one from the Materials Cloud three-dimensional crystals database, as copied in the data set Massive Atomic Diversity"}, "ground_state": {"method": "r²SCAN", "program": "dft", "energy_above_hull_meV_per_atom": 0, "magnetic_order": "none"}, "run_times": {"this_property": ["r²SCAN single point with electric field gradients (34 atoms, 72 k-points): 19 s on 4 vCPUs (AMD EPYC)."]}}